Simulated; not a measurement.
{"step": "Rh(cyclo[C(CHCH3)CHCHCHCH])* → Rh* + cyclo[C(CHCH3)CHCHCHCH]*", "face": "Rh(100)", "about": "Part of a network of reactions for the thermal atomic layer deposition of Rh on itself. The slab was cut from the crystal at rev-vdW-DF2's lattice (a = 3.811 Å), and is 7.6 Å thick, with its lowest 60% of atoms held. In rev-vdW-DF2 its surface energy is 14% above that of the lowest face that was tried, (111). In rev-vdW-DF2's tests of this slab with Cl, CO and an adatom, a finer k-mesh than the energies' moved an energy of adsorption by up to 0.01 eV (0.6%), a wider cell (where the site was the same) by 0.007 eV (0.4%), and more held layers by 0.02 eV (1.1%), where the percentages are of those energies' mean size.", "method": "Plane-wave PAW DFT in our DFT code. rev-vdW-DF2 made the structures and vibrations, from starts that learned potentials proposed, and r²SCAN+rVV10, optB88-vdW and RPBE are single points on those structures. optB88-vdW is close kin to rev-vdW-DF2, so their agreement shows little, and RPBE has no dispersion, so it binds large fragments too weakly. A star marks what is adsorbed. Each fragment is alone in its cell on a clean face, where a film that grows is crowded and rough. Energies are electronic, with no zero-point energy unless they say so. The slab is Rh80, with its lowest 48 atoms held, in a cell of 1.16 nm² by 25 Å, with a dipole correction. Its k-mesh is 2×2 shifted for structures and 3×3 for energies, which are extrapolated from a Gaussian smearing of 0.2 eV. Each energy had a search for lower electronic states. rev-vdW-DF2's also tested for a magnet, and the other methods have spin only where it found one. Wavenumbers are with the slab held still, so by the reduced mass the stretch of a bond to one of its atoms is too low, by up to about half where that atom is much the lighter. Reactants and products are each at their lowest found, and apart, from runs that aren't among those timed here. Atoms count as bonded within 1.22 times the sum of their covalent radii plus 0.1 Å, and hollows of different stacking aren't told apart.", "search": "The learned potential PET-MAD began 32 scans, and refined the lowest, which it also tried at 24 other places. Another learned potential climbed from 32 copies of the lowest tops. DFT tried 2 of the lowest paths, and a lower one may exist. Moves between sites and conformers are taken to be faster than the step. One calculator jumped between all these structures, which is the likely cause of any warning on its trajectory's energy.", "known_errors": ["Against 15 barriers of small molecules on Ru, Rh, Ir and NiAl, derived from measurements (three are those of functionals that match molecular beams, one of them RPBE), the mean absolute error was 0.41 eV (46% of the mean size) in rev-vdW-DF2, 0.50 (55%) in r²SCAN+rVV10, 0.35 (39%) in optB88-vdW and 0.16 (18%) in RPBE. On average rev-vdW-DF2 put the 7 from the gas 0.56 eV (77%) too low, the 5 splittings on the surface 0.29 eV (31%) too low and the 3 recombinations 0.28 eV (22%) too high. In rev-vdW-DF2, 29 differences between them of over 0.2 eV (0.87 on average) were 58% off, and 86% had the right sign. So rev-vdW-DF2 missed our pass mark (0.2 eV and 25%, with differences under 50% off and 85% right in sign). RPBE met it. Trends between faces are barely tested. No measured case had a halogen, a precursor or a large ligand, or was on Mo or a silicide.", "In all 26 whole reactions that were checked against tabulated enthalpies (of metal halides, carbonyls and RuO₄), all four methods put the way from the gaseous precursor to the film too far uphill, by a mean 1.6 to 1.9 eV a molecule (47% to 57% of the mean size). Their spread doesn't show this error, and how it's shared among the steps is unknown.", "A random 162 steps were searched again on PET-MAD alone, about three times as hard and from another seed. In rev-vdW-DF2 its top was over 0.1 eV lower (about 14% of a typical barrier) in 24, and that much higher in 11. Only 10 of the lower ones were converged saddles that lead to the products, and those were at most 0.5 eV lower.", "As a test of the program alone, VASP made r²SCAN+rVV10 single points on the same structures for 1099 steps of smaller fragments without spin. Its barriers differed from our DFT code's by a mean 0.004 eV (0.6% of their mean size), and by at most 0.03."], "outcome": "The top is a saddle that was converged on DFT's forces, with a negative curvature along its mode. DFT relaxations from its two sides gave the structures before and after it. Those could stop at 0.05 eV/Å, so either may be a shelf and no true minimum. It's the highest point of a path of several stages, not all of which DFT followed. This stage only stretches the bond past its limit, and the step then ends over a later saddle, 0.22 eV lower in rev-vdW-DF2.", "top_above_the_reactants_eV": {"rev-vdW-DF2": 0.61, "r²SCAN+rVV10": 0.65, "optB88-vdW": 0.61, "RPBE": 0.74, "range": "0.13 eV, 20% of their mean size (0.04 eV without RPBE)"}, "reaction_energy_eV": {"rev-vdW-DF2": -0.13, "r²SCAN+rVV10": -0.14, "optB88-vdW": -0.17, "RPBE": -0.12, "range": "0.05 eV, 36% of their mean size (0.04 eV without RPBE)", "signs": "agree"}, "rates": {"about": "By transition-state theory, at kT/h over the highest in free energy of the top and the two sides, with no tunnelling, diffusion or count of equivalent paths. Where two fragments meet, a constant is per site, and is to be multiplied by both coverages. The adsorbate's atoms vibrate harmonically on a rigid slab, with imaginary modes and those under 50 cm⁻¹ raised to that, which understates the entropy of what is loosely bound.", "°C": [200, 300, 400], "forward": {"rev-vdW-DF2_zero_point_change_to_the_top_eV": -0.06, "rev-vdW-DF2_prefactor_over_the_top_at_300_°C_per_s": "3.2e+12", "log10_rate_constant_per_s": {"rev-vdW-DF2": [6.6, 7.6, 8.4], "r²SCAN+rVV10": [6.2, 7.3, 8.1], "optB88-vdW": [6.6, 7.6, 8.4], "RPBE": [5.2, 6.5, 7.4], "range": [1.4, 1.1, 1.0], "range_without_RPBE": [0.4, 0.3, 0.3]}}, "backward": {"rev-vdW-DF2_zero_point_change_to_the_top_eV": -0.07, "rev-vdW-DF2_prefactor_over_the_top_at_300_°C_per_s": "2.9e+12", "log10_rate_constant_per_s": {"rev-vdW-DF2": [5.3, 6.6, 7.5], "r²SCAN+rVV10": [4.9, 6.2, 7.2], "optB88-vdW": [4.9, 6.2, 7.2], "RPBE": [4.1, 5.6, 6.6], "range": [1.2, 1.0, 0.9], "range_without_RPBE": [0.4, 0.4, 0.3]}}}, "in_rev-vdW-DF2": {"apart": {"Rh(cyclo[C(CHCH3)CHCHCHCH])*": "Rh to 4 Rh; C to 1 Rh (×5)", "Rh*": "Rh to 4 Rh", "cyclo[C(CHCH3)CHCHCHCH]*": "C to 1 Rh (×6)"}, "along_the_path": {"before": {"eV_against_the_top_on_the_structures_mesh": -0.28, "parting_Rh1–C6_Å": 2.11, "bonded": "Rh to 4 Rh; C to 1 Rh (×4)"}, "top": {"eV_against_the_top_on_the_structures_mesh": 0.0, "parting_Rh1–C6_Å": 2.29, "bonded": "Rh to 4 Rh; C to 1 Rh (×5)"}, "after": {"eV_against_the_top_on_the_structures_mesh": -0.24, "parting_Rh1–C6_Å": 2.82, "bonded": "Rh to 4 Rh; C to 1 Rh (×6)"}}, "at_the_top": {"bonds_to_the_slab_Å": {"Rh1–Rh(s)": [2.5, 2.51, 2.6, 2.65], "C8–Rh(s)": [2.28], "C9–Rh(s)": [2.09], "C11–Rh(s)": [2.24], "C13–Rh(s)": [2.18], "C15–Rh(s)": [2.15]}, "own_bonds_Å": {"Rh1–C6": 2.29, "C2–C6": 1.52, "C6–C8": 1.47, "C8–C9": 1.48, "C9–C11": 1.48, "C11–C13": 1.48, "C8–C15": 1.46, "C13–C15": 1.47}, "bader_charge_e": -0.27, "bader_charges_e": {"Rh1": 0.03, "C2": 0.03, "C6": -0.12, "C8": -0.06, "C9": -0.1, "C11": -0.11, "C13": -0.09, "C15": -0.09}, "work_function_eV": {"clean": 5.37, "with_it": 4.38}, "d_band_centre_of_the_bonded_atoms_when_clean_eV": -1.69, "largest_move_of_a_slab_atom_Å": 0.12, "wavenumbers_cm-1": "144i 86 99 111 117 164 176 185 225 246 316 376 388 461 564 574 604 719 724 767 810 840 854 869 918 941 955 1003 1016 1045 1109 1174 1216 1252 1259 1281 1345 1352 1417 1424 2605 2894 2957 2990 3000 3017 3021 3082", "structure_Å": "Rh1 0.00 0.00 1.73; C2 -1.76 2.08 3.18; H3 -2.26 2.08 4.17; H4 -0.69 2.24 3.35; H5 -2.13 2.95 2.61; C6 -2.03 0.78 2.45; H7 -1.62 -0.11 3.02; C8 -3.43 0.49 2.09; C9 -4.04 -0.86 2.01; H10 -3.58 -1.70 2.55; C11 -5.51 -0.70 1.99; H12 -6.13 -1.40 2.57; C13 -5.81 0.75 2.03; H14 -6.67 1.11 2.61; C15 -4.52 1.45 2.10; H16 -4.44 2.46 2.50; Rh(s) -1.16 -1.41 0.01; Rh(s) -1.24 1.43 0.07; Rh(s) 1.52 -1.37 0.04; Rh(s) 1.50 1.33 0.07; Rh(s) -3.87 1.40 0.05; Rh(s) -3.84 -1.36 -0.01; Rh(s) -6.51 -1.33 0.09; Rh(s) -6.54 1.34 0.07"}}, "doubts": ["Some of these results are doubtful; see the notes after them."], "notes_on_the_results": {"doubts": ["Rh(cyclo[C(CHCH3)CHCHCHCH])* has a ring that lies on the slab, and holds its Rh by only one carbon, so it's well on the way to splitting."]}, "run_times": ["a search for a fragment's poses with the learned potential PET-MAD (96 atoms): 1,133 s on 16 vCPUs (AMD EPYC).", "a search for a step's saddles with the learned potential PET-MAD (96 atoms): 2,872 s on 16 vCPUs (Intel Xeon).", "rev-vdW-DF2 search for a saddle and its ends in our DFT code, with the learned potential PET-MAD choosing the steps, 4 runs (96 atoms): 723 to 2,262 s each on 16 vCPUs (AMD EPYC, Intel Xeon).", "rev-vdW-DF2 relaxation of a slab in our DFT code (80 atoms): 67 s on 16 vCPUs (Intel Xeon).", "rev-vdW-DF2 single point on a slab in our DFT code, with a search for lower electronic states, 3 runs (80 to 96 atoms): 36 to 641 s each on 16 vCPUs (AMD EPYC).", "r²SCAN+rVV10 single point on a slab in our DFT code, with a search for lower electronic states, 2 runs (80 to 96 atoms): 157 to 656 s each on 16 vCPUs (AMD EPYC, Intel Xeon).", "optB88-vdW single point on a slab in our DFT code, with a search for lower electronic states, 2 runs (80 to 96 atoms): 81 to 129 s each on 16 vCPUs (AMD EPYC, Intel Xeon).", "RPBE single point on a slab in our DFT code, with a search for lower electronic states, 2 runs (80 to 96 atoms): 153 to 160 s each on 16 vCPUs (Intel Xeon).", "searches for saddles and their ends with a learned potential, and not DFT (96 atoms): 30 s on one shared H100.", "rev-vdW-DF2 force constants of an adsorbate by finite differences in our DFT code, 3 runs (96 atoms): 709 to 1,039 s each on 16 vCPUs (AMD EPYC, Intel Xeon)."]}